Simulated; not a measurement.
{"formula": "SrAg2SiS4", "space_group": "I222", "property": "band gap", "method": {"name": "HSE06, without phonons or spin–orbit coupling, but for the values that name the coupling", "program": "dft", "known_error": "In our tests on 80 compounds of Cu or Ag, HSE06 missed the measured gap by 0.35 eV on average, and was usually too narrow."}, "notes": ["Coordinates of k are in the reciprocal axes of the conventional cell."], "values": {"band_gap_eV": 1.71, "gap_type": "indirect", "valence_top_at": "zone-boundary point k = (0, 0, 1)", "conduction_bottom_at": "Γ", "least_direct_gap_eV": 2.14, "least_direct_gap_at": "zone-boundary point k = (0, 0, 1)", "band_gap_with_spin_orbit_eV": 1.71}, "measured": ["Measured on Ag2SrSiS4 (tetragonal Ag2BaGeS4 type, I-42m): band gap 2.08 eV (powder, diffuse reflectance).", "Measured on Ag2SrSiS4 (tetragonal, I-42m): band gap 2.08 eV."], "structure": {"cell": {"a": 6.747, "b": 6.841, "c": 7.626}, "sites": [["Ag", "4i", 0, 0, 0.2966], ["Sr", "2b", 0.5, 0, 0], ["Si", "2d", 0, 0.5, 0], ["S", "8k", 0.1827, 0.3164, 0.8422]], "relaxed_in": "r²SCAN", "starting_structure": "a calculated one, made by putting other elements into a structure from the Materials Project or the Crystallography Open Database and relaxing it with the learned potential PET-OMat"}, "ground_state": {"method": "r²SCAN", "program": "dft", "energy_above_hull_meV_per_atom": 0, "band_gap_eV": 1.15, "magnetic_order": "none"}, "notes_on_the_results": {"notes": ["Spin–orbit coupling doesn't change the gap in r²SCAN on this structure, and so is taken not to change HSE06's."]}, "run_times": {"this_property": ["HSE06 single point (8 atoms, 96 k-points): 14 s on 16 vCPUs (AMD EPYC).", "r²SCAN+SOC single point with band energies (8 atoms, 4×4×4 k-mesh, with a search for the band edges over many further k-points): 21 s on 16 vCPUs (AMD EPYC).", "Together these used 9.3 vCPU-minutes.", "Of these, the runs added for a study of the band edges with spin–orbit coupling (methods run: r²SCAN+SOC) used 5.6 vCPU-minutes.", "A calculation may also rest on runs that weren't added for it."]}}